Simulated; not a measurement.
{"property": "adsorption energy", "adsorbate": "NH2", "adsorbate_name": "amino radical", "adsorbate_formula": "H2N", "surface": "bare tetragonal SrTiO₃(001), TiO₂-ended", "series": ["Adsorption of NHx on bare tetragonal SrTiO₃(001), TiO₂-ended, changing the number of H", "Adsorption of the radicals CH3, NH2, OH and F on bare tetragonal SrTiO₃(001), TiO₂-ended, changing the element", "Adsorption of NH2 on bare TiO₂ and SrTiO₃, changing the form and face"], "definition": "The energy of the slab with one adsorbate, less those of the relaxed clean slab and the free adsorbate, so that a negative one means binding. It has no zero-point, thermal or spin–orbit term.", "method": "Plane-wave PAW DFT, with a dipole correction and Gaussian smearing of 0.01 eV, extrapolated to none. r²SCAN+rVV10 relaxed the slabs at a cutoff of 570 eV with a shifted 2×2 mesh. rev-vdW-DF2, RPBE-D3, HSE06-D3 and ωB97M-V are self-consistent single points on those structures, at 510 eV (570 for ωB97M-V). D3 is the dftd3 library's, with zero damping for RPBE and Becke–Johnson damping for HSE06. The free adsorbate is in a box, at Γ. The DFT code's cutoffs are the middle of a smooth edge, and its single points have its search for lower electronic states. Its runs with the adsorbate are spin-polarised, with the total moment held.", "slab": "The slab was cut from the bulk crystal, with 5 planes, of which the lowest 2 are held. Its back is bare and relaxed. Its cell has 24 Ti, 64 O and 16 Sr, and one adsorbate on one side, which is 0.83 per nm².", "search": "The learned potential PET-MAD with D3 proposed poses from 80 starts and 24 further moves. DFT took a few steps in 6 trials, and went on to relax 3. The search was for the whole molecule, and didn't look for its reactions, whose products may lie much lower. Starts were put in contact, so a barrier may lie between the gas and a structure here.", "known_errors": "Against 25 measured energies of small molecules on bare MgO, TiO₂ and ZnO, r²SCAN+rVV10 passed our check. It missed them by 0.12 eV on average (20% of their mean), always binding too strongly, and changes between like cases by 0.08 eV (23%). The other methods' errors in the energies were 9% in rev-vdW-DF2, 17% in RPBE-D3, 24% in HSE06-D3 and 19% in ωB97M-V. None of those adsorbates was a radical or a reactive fragment, so this case counts as unchecked. In 76 adsorptions of molecules on silicon and, less often, its oxide and nitride, mostly weak ones, the mean differences from our values corrected to CCSD(T) were 8% (0.05 eV) for r²SCAN+rVV10, 10% for rev-vdW-DF2, 12% for ωB97M-V, 15% for RPBE-D3 and 17% for HSE06-D3. In 70 random cases, two searches that were at least as thorough as this one differed by over 0.05 eV in five (by up to 1.2 eV, or about 50%), and in a sixth only one of them found a minimum with the molecule whole. So a lower structure is missed in a few per cent or more. In 25 cases, 1.3 to 2 times the area moved the energy by 0.02 eV on average (1%), and 0.19 at most. In 27 cases on nine crystalline faces, a slab half as thick again moved it by 0.01 eV on average (1%) and 0.08 at most, but on rutile TiO₂(110) the thickness moved it by up to 0.3 eV (12%).", "notes": ["This slab is the plain cut of the crystal's low-temperature form, and leaves out any reconstruction of the real face.", "Relaxed again without the adsorbate, the slab ended 0.02 eV below its first form in r²SCAN+rVV10, and the energies count from that lower one."], "adsorption_energy_eV": {"r²SCAN+rVV10": -1.2, "rev-vdW-DF2": -1.23, "RPBE-D3": -1.08, "HSE06-D3": -1.14, "ωB97M-V": -1.08}, "agreement": "The 5 functionals agree on the sign. They span 0.15 eV, or 12% of r²SCAN+rVV10's value.", "in_r²SCAN+rVV10": {"geometry": {"about": "A bond here is a distance within 0.4 Å of the sum of two covalent radii, or 0.3 Å with H.", "binding": "Its N is bonded to 1 Ti of the surface.", "bonds_to_the_surface": {"adsorbate N (which had bonds to 2 H) to surface Ti (which had bonds to 5 O)": {"ang": [2.12], "bond_index_ICOBI": [0.45]}}, "height_of_its_lowest_N_over_the_outermost_O_and_Ti_ang": 1.98, "its_most_changed_bonds_free_and_adsorbed_ang": {"N–H": [[1.026, 1.016], [1.026, 1.016]]}, "angles_free_and_adsorbed_deg": {"at its bonded N": [[102.8], [110.0]]}, "largest_move_in_the_slab_but_for_H_ang": {"Ti": 0.19}, "shortest_distance_to_its_periodic_images_ang": 9.85}, "parts_of_the_energy_eV": {"straining_the_slab": 0.21, "straining_the_adsorbate": 0.04, "joining_the_two_in_those_shapes": -1.45}, "rVV10's_term_within_the_whole_eV": -0.12, "bader_charges_e": {"net_on_the_adsorbate's_atoms": -0.07, "at_its_closest_bonds_before_and_after": {"adsorbate N (which had bonds to 2 H)": [-0.67, -0.87], "surface Ti (which had bonds to 5 O)": [2.29, 2.31]}}, "dipole_of_the_free_adsorbate_debye": 1.77, "shift_of_the_vacuum_level_on_adsorption_eV": -0.37, "moments_muB": {"free_adsorbate": 1.0, "clean_slab": 0.0, "slab_with_the_adsorbate": 1.0, "of_which_on_the_adsorbate_by_hirshfeld": 0.74}, "vibrations": {"about": "Harmonic and unscaled. The slab is fixed but for atoms bonded to the adsorbate (unless 6.5 or more times as heavy as their partner), so some modes are partly the slab's. The zero-point change is with all of it fixed. The adsorbed list has only modes with over 12% of their kinetic energy on the adsorbate. Modes against the surface are rough, and those under 100 cm⁻¹ aren't listed.", "free_per_cm": [3455, 3361, 1531], "adsorbed_per_cm": [3585, 3468, 1499, 628, 539, 456, 368, 342, 328, 267, 159, 116], "change_of_zero_point_energy_on_adsorption_eV": 0.15}, "other_relaxed_structures": [{"binding": "Its N is bonded to 1 O and 1 Ti of the surface.", "closest_bonds": ["adsorbate N (which had bonds to 2 H) to surface Ti (which had bonds to 5 O), 2.15 Å", "adsorbate N (which had bonds to 2 H) to surface O (which had bonds to 2 Sr and 2 Ti), 1.41 Å"], "energy_from_the_same_zero_eV": -0.81}], "structure": {"about": "In Å, from the slab's nearest atom, with z along the outward normal.", "cell_ang": [[11.005, 0.0, 0.0], [0.0, 11.005, 0.0], [0.0, 0.0, 25.0]], "adsorbate": ["N -0.49 0.71 1.93", "H -0.17 1.64 2.22", "H -1.39 0.51 2.36"], "nearest_atoms_of_the_slab": ["Ti 0.00 0.00 0.00", "O -1.42 1.56 -0.06", "O 1.39 1.57 -0.05", "O -1.37 -1.23 -0.05", "O 1.38 -1.20 -0.02", "O -1.37 4.30 -0.01", "Ti -2.82 2.85 -0.12", "O -4.15 1.58 0.00", "O 1.37 4.31 -0.02", "Ti 2.74 2.80 -0.12"]}}, "orbital_levels_from_the_vacuum_eV": {"about": "A thin slab's edges differ from a thick crystal's, and may be those of either face. An empty level within 1.2 eV of the vacuum is left out.", "r²SCAN+rVV10": {"free_adsorbate": {"highest_filled": -7.51, "lowest_empty": -3.56}, "clean_slab_on_the_mesh": {"highest_filled": -5.64, "lowest_empty": -3.75}, "with_the_adsorbate_on_the_mesh": {"highest_filled": -5.27, "lowest_empty": -4.16, "shares_of_those_on_the_adsorbate": [0.0, 0.62]}}, "HSE06": {"free_adsorbate": {"highest_filled": -8.4, "lowest_empty": -3.23}, "clean_slab_on_the_mesh": {"highest_filled": -6.31, "lowest_empty": -3.26}, "with_the_adsorbate_on_the_mesh": {"highest_filled": -5.92, "lowest_empty": -3.77, "shares_of_those_on_the_adsorbate": [0.0, 0.64]}}}, "runs_below": "They are those on the slab with its adsorbate, and any that ran out of memory. The references' had like inputs, and are left out with their warnings. The first steps were stopped after six on purpose, which the DFT code can call a failure.", "run_times": ["search for poses with the learned potential PET-MAD-S 1.6.0 and D3 (107 atoms): 875 s on 16 vCPUs (AMD EPYC).", "r²SCAN+rVV10 first steps from several poses in the DFT code, 2 runs (107 atoms): 942 to 1,800 s each on 8 vCPUs (AMD EPYC).", "r²SCAN+rVV10 relaxation, 3 runs (107 atoms): 503 to 1,067 s each on 8 vCPUs (AMD EPYC, Intel Xeon).", "run in the DFT code that needed more memory, 3 runs: 912 to 971 s each on 8 vCPUs (Intel Xeon).", "r²SCAN+rVV10 forces at displaced structures, for vibrations, in the DFT code (107 atoms): 2,295 s on 16 vCPUs (Intel Xeon).", "r²SCAN+rVV10 single point, 2 runs (107 atoms): 305 to 874 s each on 16 vCPUs (Intel Xeon).", "rev-vdW-DF2 and RPBE single points (107 atoms): 976 s on 16 vCPUs (Intel Xeon).", "run in the DFT code that needed more memory, 2 runs: 828 to 7,558 s each on 16 vCPUs (AMD EPYC, Intel Xeon).", "HSE06 single point (107 atoms): 833 s on 32 vCPUs (AMD EPYC).", "ωB97M-V single point (107 atoms): 5,970 s on 32 vCPUs (Intel Xeon)."]}